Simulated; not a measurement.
{"formula": "Hf4Fe3Al16", "space_group": "P4/mmm", "property": "magnetic ground state among collinear orders", "method": {"name": "r²SCAN", "program": "dft", "known_error": "On metals of V to Ni other than oxides and halides in our tests, it told rightly whether a magnet has a net moment or is an antiferromagnet in 82 of 96, made strong magnets' net moments 14% too large on average, and gave moments to 13 of 22 that have no magnetic order. Its competing phases and elements may have used any of our builds. Put on one zero, their energies agreed within 0.13 meV per atom in nine of ten, but about one magnetic run in fifty ended in another state."}, "notes": ["The moments are spins alone, and a site's is that within a sphere whose radius is about 0.4 of its atom's shortest bond.", "A label such as Fe1 counts that element's sites, in the structure's order.", "The values with spin–orbit coupling rest on a further run, with no atom moved and the spins started along c. All the others leave it out.", "r²SCAN puts the magnetic metals Cr, Fe and Co too low in energy beside many of their compounds, so one that has been made can seem unstable, most of all where that element is among its competing phases.", "Plain r²SCAN's moments in the antiferromagnetic metals that we tested were about right where the measured ones are large, but 1 to 2 μB too high where those are about 2 μB or less. Plain r²SCAN also gives moments, small or large, to many metals that have no magnetic order."], "caution": "Some of these results are doubtful; see the notes after them.", "values": {"magnetic_order": "antiferromagnetic", "kind_of_order_is_decided_in_this_method": false, "net_moment_μB_per_formula_unit": 0.0, "site_moments_μB": {"Fe1": [0.92, -0.92]}, "with_spin_orbit": {"sizes_of_spin_moments_μB": {"Fe": {"from": 0.0, "to": 0.99}}}, "without_it_on_the_same_k_points": {"sizes_of_spin_moments_μB": {"Fe": {"from": 0.0, "to": 0.99}}}, "list_of_orders": [{"order": "the ground state's order (spins opposed in all of the Fe1–Fe1 pairs at 5.83 Å)", "energy_meV_per_magnetic_atom": -4.8}, {"order": "parallel spins", "energy_meV_per_magnetic_atom": 0}, {"order": "spins opposed in half of the Fe1–Fe1 pairs at 5.83 Å", "energy_meV_per_magnetic_atom": 0.8}]}, "structure": {"cell": {"a": 5.831, "c": 10.797}, "sites": [["Hf", "4i", 0, 0.5, 0.1935], ["Fe", "1a", 0, 0, 0], ["Fe", "2e", 0, 0.5, 0.5], ["Al", "2g", 0, 0, 0.2125], ["Al", "2h", 0.5, 0.5, 0.1931], ["Al", "4j", 0.2764, 0.2764, 0], ["Al", "8r", 0.2515, 0.2515, 0.3824]], "relaxed_in": "r²SCAN", "starting_structure": "a calculated one from the Alexandria database"}, "ground_state": {"method": "r²SCAN", "program": "dft", "energy_above_hull_meV_per_atom": 93}, "notes_on_the_results": {"notes": ["By their coarse meshes of k-points, the list's energies can be several meV off.", "The magnetic order is undecided, since the lowest states are too close to rank with confidence. One of them has a net moment of 0.6 μB per formula unit, and the values are for another. Spins are opposed in all of the Fe1–Fe1 pairs at 5.83 Å and in none at 8.25 Å. The spins form alternating (110) layers, 4.1 Å apart.", "This is the lowest state found from 12 collinear starts. The list's distances and energies, per magnetic atom, are from rougher runs with fewer k-points, on the structure relaxed from parallel spins. With the full k-points, and relaxed only where that promised a gain, this state lies 2.8 meV per magnetic atom below parallel spins. Relaxing this order promised next to no gain, so its structure is the one to which the parallel start relaxed. The list leaves out further states, from +2.3 up. The atoms that count as magnetic here are 1/3 of the Fe."]}}